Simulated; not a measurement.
{"formula": "AgAlO2", "space_group": "P6_3/mmc", "property": "surface energy and band edges", "of": {"face": "(1 0 -1 0)", "termination": "AgO2, with 2 Al at 0.83 Å beneath it as cut"}, "method": {"name": "r²SCAN on a slab, with HSE06 for the band edges that are marked so", "program": "dft", "known_error": "In our tests on ten faces, ionisation energies were on average 0.4 eV off in HSE06 and 0.8 in r²SCAN, and up to 1.1 and 1.7 too low (MgO), and seven faces' affinities 0.3 and 0.4 eV off on average, and up to 0.9 and 1.2; the surface energy is untested."}, "notes": ["The band edges are the crystal's own, and leave out the face's states in the gap.", "The cut breaks 11.3 Ag–Ag (2.88 Å) and 11.3 Al–O (1.92 Å) bonds per nm², for the two new faces together.", "The Ag–Ag pairs were taken for bonds by their distances alone. Here those atoms are at most weakly bonded to each other, so those pairs are better read as contacts.", "The slab is bare and stoichiometric. A learned potential (PET-OMat) chose its cut and starting positions, from which r²SCAN relaxed it, with its middle held. A reconstruction may have been missed.", "The remaining notes are on the crystal's structure and ground state.", "r²SCAN puts Cu's and Ag's filled d levels too high, so such a compound's gap is typically 0.8 to 1.5 eV too narrow, and can close."], "structure": {"cell": {"a": 2.88, "c": 12.26}, "sites": [["Ag", "2c", "1/3", "2/3", 0.25], ["Al", "2a", 0, 0, 0], ["O", "4f", "1/3", "2/3", 0.0779]], "relaxed_in": "r²SCAN", "starting_structure": "a measured one from the Crystallography Open Database", "slab": {"atoms": 64, "thickness_A": 20.0, "surface_cell": {"a": 2.88, "b": 12.26, "gamma": 90.0}}}, "values": {"surface_energy_J_per_m2": 1.04, "ionisation_energy_eV": 5.81, "electron_affinity_eV": 3.91, "ionisation_energy_hse06_eV": 6.38, "electron_affinity_hse06_eV": 3.53, "gap_at_face_eV": 1.46, "filled_surface_states_above_valence_top_eV": 0.44, "tensile_surface_stress_averaged_over_directions_N_per_m": 2.0, "outer_atoms_move_out_from_slab_middle_A": {"Ag": 0.13, "O": -0.05}}, "ground_state": {"method": "r²SCAN", "program": "dft", "energy_above_hull_meV_per_atom": 0, "magnetic_order": "none"}, "run_times": {"this_property": ["The learned potential PET-OMat, first guess at the structure, which DFT may not use (8 atoms): 9 s on 4 vCPUs (AMD EPYC).", "The learned potential PET-OMat, screening and relaxations of candidate slabs, 4 runs (at most 128 atoms): from 52 s (1 face) to 4.7 min (13 faces) on 16 vCPUs, summing to 8.9 min.", "r²SCAN relaxation in a fixed cell, 7 runs (cell with vacuum): from 17 s (40 atoms, 12 k-points, 4 steps) to 4.8 min (112 atoms, 26 k-points, 6 steps) on 16 vCPUs, summing to 11 min.", "r²SCAN single point, 8 runs: from 7 s (8 atoms, 140 k-points) to 80 s (8 atoms, 3,021 k-points) on 4 vCPUs (AMD EPYC), summing to 3.7 min.", "r²SCAN single point, 11 runs (cell with vacuum): from 17 s (88 atoms, 2 k-points) to 6.8 min (112 atoms, 57 k-points) on 16 vCPUs (AMD EPYC), summing to 23 min.", "r²SCAN single point with band energies, 2 runs (cell with vacuum): 45 s (64 atoms, 14 k-points, bands at 27 k-points) and 1.7 min (136 atoms, 6 k-points, bands at 14 k-points) on 16 vCPUs (AMD EPYC).", "r²SCAN single point with band energies, 2 runs (8 atoms, bands at 1 k-point): 4 s (98 k-points) and 5 s (128 k-points) on 4 vCPUs (AMD EPYC).", "HSE06 single point with band energies (8 atoms, 128 k-points, bands at 2 k-points): 10 s on 16 vCPUs (AMD EPYC).", "HSE06 single point, 3 runs (cell with vacuum): from 2.1 min (40 atoms, 5 k-points) to 44 min (72 atoms, 7 k-points) on 16 vCPUs (AMD EPYC), summing to 68 min.", "Together these used 30 vCPU-hours.", "These runs were for 4 cuts of its faces together."]}}